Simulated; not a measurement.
{"formula": "SnO", "space_group": "P4/nmm", "property": "dilute substitutional solute", "of": {"solute": "Co"}, "method": {"name": "r²SCAN+rVV10 supercell, relaxed in a fixed cell and corrected for its strain", "program": "dft", "known_error": "In pure non-magnetic metals, plain r²SCAN missed 22 measured heats of solution by 0.13 eV on average and up to 0.5, 32 changes of volume by 0.6 Å³ and up to 3.8, with transition metals' the worst, and 18 bindings with a vacancy by 0.07 eV and up to 0.2, and all three heats at saturation were 0.3 to 0.7 eV too high; no compound was checked."}, "notes": ["One atom of Co took the place of one of Sn or O in a supercell of 64 atoms that repeats every 10.7 Å, and the atoms were relaxed in the fixed cell. Each of two unlike sites was calculated.", "No site between the atoms was calculated. Each relaxation kept its starting symmetry, so a lower form with less would have been missed. Zero-point motion and the entropy of vibrations are left out.", "The values leave out spin–orbit coupling."], "caution": "Some of these results are doubtful; see the notes after them.", "values": {"replaces": "Sn", "heat_of_solution_from_its_element_eV": 1.34, "chemical_potential_of_the_replaced_atom_for_that_heat_from_its_element_eV": 0.0, "heat_of_solution_at_saturation_eV": 1.34, "change_of_volume_Å3_per_solute_atom": -2.8, "solute_moment_μB": 2.5}, "structure": {"origin_choice": 2, "cell": {"a": 3.794, "c": 4.767}, "sites": [["Sn", "2c", 0.25, 0.25, 0.2403], ["O", "2a", 0.75, 0.25, 0]], "relaxed_in": "r²SCAN+rVV10", "starting_structure": "a measured one from the Crystallography Open Database"}, "ground_state": {"method": "r²SCAN+rVV10", "program": "dft", "energy_above_hull_meV_per_atom": 39, "magnetic_order": "none"}, "notes_on_the_results": {"notes": ["Its heat of solution on Sn is 1.34 eV, counted from ferromagnetic fcc Co (space group Fm-3m, lower in r²SCAN+rVV10 than its usual form). That is for the growth of the host that favours the solute most, with a chemical potential, counted from the element at 0 K, of 0.00 eV for Sn, in equilibrium with solid SnO₂ from the Materials Project. It would be 4.38 eV on O, in the growth that favours each. None of the compounds of Co that were calculated would form first in that growth, so the heat at saturation is the same. The higher that is, the less dissolves. The host lies 39 meV per atom above its competing phases, which set the chemical potentials. Its own atoms' are on average that much higher, and one element's may be several times that, which would shift the heats. r²SCAN puts the magnetic metal Co too low in energy beside many of its compounds, so a heat that is counted from it may be some tenths of an eV too high, above all where the solute loses its moment.", "Relaxing moves the nearest atoms: 4 O by 0.01 Å outwards on average. By the cell's stress and the host's bulk modulus, each atom of Co would shrink the crystal by 2.8 Å³, or 16% of a mean atom's volume. The Co has a moment of 2.45 μB. A real solute's may fluctuate or be screened, which this calculation can't show, and its size and heat depend on it. The cell has a net moment of 3.00 μB, along the solute's.", "Only the neutral solute was calculated. The host's bands only touch or overlap slightly, so the real crystal may have a gap, and a charged solute may then cost less.", "The remaining notes are on the crystal's structure and ground state.", "Only estimates put some other structures of this formula higher, so one may still be lower. They rest partly on a stored DFT result in the DFT code's r²SCAN+rVV10, and partly on structures that a learned potential relaxed, and DFT didn't.", "The ground state's bands, in r²SCAN+rVV10, touch or overlap only slightly, and that functional can close a real gap."]}, "run_times": {"this_property": ["Choice of a supercell: 3 s on 16 vCPUs (AMD EPYC).", "r²SCAN+rVV10 single point, 3 runs (4 atoms, 576 k-points): 5 s each on 4 vCPUs, summing to 15 s.", "r²SCAN+rVV10 single point, 4 runs (64 atoms, spin-polarised): from 47 s (16 k-points) to 98 s (36 k-points) on 16 vCPUs (AMD EPYC), summing to 4.7 min.", "r²SCAN+rVV10 relaxation in a fixed cell, 6 runs (64 atoms, 16 k-points): from 28 s (4 steps) to 77 s (spin-polarised, 5 steps) on 16 vCPUs (AMD EPYC), summing to 5.1 min.", "Together these used 2.6 vCPU-hours.", "Its runs, timed or not, include those on the perfect crystal, but not any shared ones behind its elements' energies and its competing phases."]}}